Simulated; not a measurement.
{"subject": "Diffusion of one Nb adatom on Si(111), with one F on each top Si atom", "series": ["Adatoms on Si(111), with one F on each top Si atom, in which the adatom changes"], "substrate": "The cell has F₉H₉Si₅₄ and one adatom, in 11.53 × 11.53 Å at 120°, and is 25.6 Å high. The slab was cut from the bulk crystal, with 3 bilayers and an H-capped back. The lowest bilayer and its H are held. Its lattice constants are r²SCAN+rVV10's. The full, ordered layer is an idealised ending. The clean slab was relaxed in each semilocal method, also from one random shake, which found nothing lower by over 0.02 eV.", "method": {"r²SCAN+rVV10": "Plane-wave PAW in the DFT code, with a cutoff of 570 eV (the middle of a smooth one), 2 × 2 k-points centred on Γ, Gaussian smearing of 0.01 eV extrapolated to zero, and a dipole correction. Spin is collinear, with a free moment. Each site and saddle is converged to 0.03 eV/Å on DFT's own forces, and each saddle's DFT curvature along its path is negative or nearly zero, unless a doubt says otherwise. Forces had an SCF tolerance of 1e-6 eV an atom, which is looser than the default. Each energy had the default, and the program's search for lower electronic states.", "rev-vdW-DF2": "Converged in the same way in the same cell, with a cutoff of 510 eV. Its points began at r²SCAN+rVV10's, and it had no search of its own for other sites or paths.", "PBEsol": "Converged in the same way in the same cell, with a cutoff of 510 eV. Its points began at r²SCAN+rVV10's, and it had no search of its own for other sites or paths.", "HSE06+D3(BJ)": "Single points on r²SCAN+rVV10's structures, at 510 eV, with the search for lower electronic states. D3 has its published weights, under which its coefficients can jump along a path, so the barriers are HSE06's without it. Only each route's highest saddle was repeated.", "search": "The learned potential PET-MAD-S v1.6.0, corrected to this case's 189 r²SCAN+rVV10 points, proposed the structures. From 8 unlike places it found 3 sites and traced 20 paths between sites. Exchange with the surface's atoms isn't covered. Every energy here is DFT's, but which sites a saddle joins, and the stability of each point in other directions, rest on that corrected potential. Two uncorrected potentials also relaxed starts on and between the surface's caps. DFT tried 1 proposal of theirs, which gave no site under the lowest until then. Further rounds let routes stop at minima beneath the surface that lie above the lowest site, but DFT converged no lower route, so the sites and routes are the earlier rounds'.", "left_out": "The energies have no zero-point or thermal part, and no spin–orbit coupling. The cell is neutral, and the surface has no defects but those named."}, "known_errors": ["Against 87 measured barriers on flat faces, mostly of metals, r²SCAN+rVV10's median error is 26% (0.08 eV), more often too high than too low, which misses our mark of 20%. Between cases that share an adatom or a substrate and differ by over 0.1 eV, it has the right order in 169 of 186 pairs, with a mean error of 47% of the mean difference. The measurements have errors too, and those of different laboratories sometimes differ severalfold. Only 9 of them aren't on metals (Ge(001), Si(001), TiO2(110), graphene), and there the median error is 31% (0.09 eV), or 26% in PBEsol.", "Against 26 measured adsorption energies of metal atoms, nearly all on metals, r²SCAN+rVV10's median error is 26% (0.53 eV; always guessing the measured median gives 15%), and it binds too strongly in 21. That misses our mark of 10%.", "A harder search from other starts, begun on another potential, was made for 19 random cases of this sort (4 slower ones, on the less symmetric faces above all, had not ended, and may do worse). It changed 1 of 18 barriers by over 0.03 eV (+0.12 eV), and 3 more had a value in only one of the searches. Rearranged structures are only met by chance, and it met one over 0.1 eV below the usual search's lowest in 4 of those cases. In one its lowest site was 0.1 eV (3%) lower.", "Thicker or wider slabs of this sort weren't tried with an adatom."], "meanings": "An adsorption energy is from the clean slab and the free atom, and is negative where the atom binds. A barrier for hopping is the highest saddle on the lowest route that was found from the adatom's lowest site to a copy of it, less that site's energy. A structure counts as rearranged, and not as a site, if an atom of the slab has left its place, or if the adatom lies over 2 Å below where it would touch the slab from above (by covalent radii). The capping F isn't counted in that height, so a site may lie between the caps or under them. At a site no such F has come off the slab.", "doubts": ["Some of these results are doubtful; see the notes after them."], "energies_eV": {"barrier for hopping, in the easiest direction": {"rev-vdW-DF2": 1.198, "PBEsol": 1.428, "HSE06": 0.809}, "adsorption energy": {"r²SCAN+rVV10": -3.229, "rev-vdW-DF2": -3.795, "PBEsol": -4.365, "HSE06+D3(BJ)": -3.16}, "adsorption energy in the rearranged structure": {"r²SCAN+rVV10": -4.753}}, "agreement_between_methods": ["The barrier for hopping spans 0.619 eV among these 4 methods, or 57% of their mean size.", "The adsorption energy spans 1.205 eV among these 4 methods, or 33% of their mean size.", "They agree on the sign of each energy that more than one of them gives."], "routes_in_r²SCAN+rVV10": {"barrier for hopping, in the easiest direction": "Routes of this height span the whole plane. On the corrected potential one of them has 2 moves, of 2.3 and 2.3 Å, and advances by (-1.9, 3.3) Å."}, "sites_and_saddles_in_r²SCAN+rVV10": {"lowest site": {"nearest_neighbours_A": "1 F at 2.21, 2 Si at 2.48, 1 Si at 2.62, 2 Si at 2.64, 1 Si at 2.76", "height_over_the_clean_slab's_outermost_atom_A": -0.76, "most_displaced_atom_of_the_slab": "F, by 1.34 Å, with its neighbours 1 Si at 1.63 Å", "adatom's_Bader_charge_e": 0.99, "adatom's_Hirshfeld_moment_muB": 0.59, "cell's_moment_muB": 1.0, "highest_filled_and_lowest_empty_level_at_the_sampled_k_points_from_the_vacuum_eV": {"r²SCAN+rVV10": [-5.69, -5.05], "HSE06+D3(BJ)": [-5.97, -4.95]}, "atoms_around_the_adatom_A": "Nb 0.00 0.00 0.00; F -1.84 1.06 0.61; Si 0.36 -2.43 -0.33; Si 2.29 0.90 -0.33; Si -2.04 1.18 -1.15; Si 0.06 2.06 -1.66; Si -1.75 -1.09 -1.65; Si 1.98 -1.15 -1.54; F 1.00 -3.15 0.97; F 3.24 0.70 0.97"}, "saddle of the hop": {"nearest_neighbours_A": "1 F at 2.31, 1 F at 2.36, 1 Si at 2.46, 1 Si at 2.59, 1 Si at 2.78", "height_over_the_clean_slab's_outermost_atom_A": -0.19, "most_displaced_atom_of_the_slab": "F, by 1.90 Å, with its neighbours 1 Si at 1.65 Å", "adatom's_Hirshfeld_moment_muB": 2.26, "cell's_moment_muB": 3.0, "highest_filled_and_lowest_empty_level_at_the_sampled_k_points_from_the_vacuum_eV": {"r²SCAN+rVV10": [-5.25, -4.57], "HSE06+D3(BJ)": [-5.62, -4.47]}, "adatom's_rough_share_of_the_motion_along_the_path": 0.52, "atoms_around_the_adatom_A": "Nb 0.00 0.00 0.00; F 1.97 1.20 0.11; F -1.68 1.65 0.08; Si 0.96 -2.13 -0.79; Si -1.32 -0.66 -2.13; Si -1.61 1.60 -1.62; Si 2.28 1.42 -1.55; Si 2.38 -0.82 -2.20; Si 0.41 2.66 -2.23; F 2.05 -2.90 0.18; F -3.26 -1.71 0.18; Si -3.27 -1.76 -1.43"}, "rearranged structure": {"energy_over_the_lowest_site_eV": -1.524, "nearest_neighbours_A": "1 F at 1.84, 1 F at 1.87, 1 F at 2.44, 1 Si at 2.60, 1 Si at 2.61", "height_over_the_clean_slab's_outermost_atom_A": 0.25, "most_displaced_atom_of_the_slab": "F, by 3.01 Å, with its neighbours 1 Nb at 1.84 Å", "adatom's_Hirshfeld_moment_muB": 0.83, "cell's_moment_muB": 1.0, "highest_filled_and_lowest_empty_level_at_the_sampled_k_points_from_the_vacuum_eV": {"r²SCAN+rVV10": [-5.9, -5.48]}, "atoms_around_the_adatom_A": "Nb 0.00 0.00 0.00; F 0.66 -0.37 1.68; F -1.54 0.90 0.58; F 2.09 -1.21 -0.37; Si 0.57 1.87 -1.72; Si -1.33 -1.43 -1.72; Si 0.47 -0.27 -2.80; Si 2.38 -1.38 -2.00; Si -3.27 -0.31 -2.52; Si -1.37 2.99 -2.52"}}, "clean_surface": {"band_edges_on_a_Γ_centred_3x3_mesh_from_the_vacuum_eV": {"r²SCAN+rVV10": [-6.69, -5.53], "HSE06+D3(BJ)": [-7.07, -5.48]}, "the_same_at_the_k_points_of_the_adatom's_runs,_which_can_miss_the_edges": {"r²SCAN+rVV10": [-6.69, -5.53], "HSE06+D3(BJ)": [-7.07, -5.47]}}, "free_atom": {"moment_muB": {"r²SCAN+rVV10": 5.0, "rev-vdW-DF2": 5.0, "PBEsol": 5.0, "HSE06+D3(BJ)": 5.0}, "has_fractional_occupations_in": ["rev-vdW-DF2", "PBEsol"]}, "notes_on_the_results": {"doubts": ["The search in r²SCAN+rVV10 ended with a site or path that DFT hadn't converged and that might change a barrier.", "In r²SCAN+rVV10 the routes are those of an earlier round of the search. The last round's corrected potential lost one of them, or put its site or top at a point that DFT hadn't converged, within 0.1 eV.", "r²SCAN+rVV10 converged on a lower minimum than the one given, which the search's last paths don't include, so it may have missed a lower site.", "The search met a structure in which the atom has gone beneath the surface, or displaced or reacted with its atoms, and which is 1.52 eV lower in r²SCAN+rVV10. So any barriers are those of a metastable adatom, and the barrier to that structure, which wasn't calculated, may be lower.", "In r²SCAN+rVV10 a path between sites that is lower than the hop leads down into a rearranged structure, on the corrected potential. It wasn't counted as a hop, so the atom may well sink or react before it hops, and no rates are given.", "In r²SCAN+rVV10, rev-vdW-DF2, PBEsol and HSE06+D3(BJ) the spin differs between a site and its saddle. The barrier assumes that it changes freely, and a crossing of the two states elsewhere on the path could lie higher."]}, "run_times": ["r²SCAN+rVV10 relaxation of a clean slab (72 atoms): 74 s on 16 vCPUs (AMD EPYC).", "search for sites and paths on the learned potential PET-MAD-S v1.6.0 (73 atoms): 317 s on 8 vCPUs (AMD EPYC).", "r²SCAN+rVV10 single points that steer the search in the DFT code, 19 runs (73 atoms): 10 to 24 s each on one H100.", "search for sites and paths on the learned potential PET-MAD-S v1.6.0, corrected to the DFT points so far, 12 runs (73 atoms): 946 to 7,473 s each on 8 vCPUs (AMD EPYC, Intel Xeon).", "search for sites and paths on the learned potential PET-MAD-S v1.6.0, corrected to the DFT points so far, 4 runs (73 atoms): 1,179 to 2,182 s each on 16 vCPUs (Intel Xeon).", "r²SCAN+rVV10 points that settle a minimum, and its search for lower states, in the DFT code, 8 runs (73 atoms): 36 to 67 s each on one H100.", "r²SCAN+rVV10 points that settle a saddle, and its search for lower states, in the DFT code, 15 runs (73 atoms): 44 to 143 s each on one H100.", "search for sites between the caps, on the learned potential PET-MAD-S v1.6.0 (73 atoms): 142 s on 16 vCPUs (AMD EPYC).", "search for sites between the caps, on the learned potential PET-OMat-S v1.0.0 (73 atoms): 73 s on 16 vCPUs (AMD EPYC).", "r²SCAN+rVV10 single point of a clean slab, with the search for lower states, in the DFT code (72 atoms): 52 s on 16 vCPUs (AMD EPYC).", "r²SCAN+rVV10 states of a free atom in the DFT code (1 atoms): 95 s on 8 vCPUs (AMD EPYC).", "r²SCAN+rVV10 single point of a clean slab, for its band edges, in the DFT code (72 atoms): 9 s on one H200.", "r²SCAN+rVV10 single points for the adatom's vibrations in the DFT code, 2 runs (73 atoms): 24 to 39 s each on one H100.", "rev-vdW-DF2 relaxation of a clean slab, 2 runs (72 atoms): 16 to 64 s each on 16 vCPUs (AMD EPYC).", "rev-vdW-DF2 single point of a clean slab, with the search for lower states, in the DFT code (72 atoms): 41 s on 16 vCPUs (AMD EPYC).", "rev-vdW-DF2 states of a free atom in the DFT code (1 atoms): 48 s on 8 vCPUs (AMD EPYC).", "rev-vdW-DF2 points that settle a minimum, and its search for lower states, in the DFT code (73 atoms): 46 s on one H100.", "rev-vdW-DF2 points that settle a saddle, and its search for lower states, in the DFT code (73 atoms): 51 s on one H100.", "PBEsol relaxation of a clean slab, 2 runs (72 atoms): 12 to 57 s each on 16 vCPUs (AMD EPYC).", "PBEsol single point of a clean slab, with the search for lower states, in the DFT code (72 atoms): 44 s on 16 vCPUs (AMD EPYC).", "PBEsol states of a free atom in the DFT code (1 atoms): 17 s on 8 vCPUs (AMD EPYC).", "PBEsol points that settle a minimum, and its search for lower states, in the DFT code (73 atoms): 37 s on one H100.", "PBEsol points that settle a saddle, and its search for lower states, in the DFT code (73 atoms): 52 s on one H100.", "HSE06+D3(BJ) single point of a clean slab, with the search for lower states, in the DFT code (72 atoms): 25 s on one H200.", "HSE06+D3(BJ) states of a free atom in the DFT code (1 atoms): 251 s on 8 vCPUs (AMD EPYC).", "HSE06+D3(BJ) single point of a clean slab, for its band edges, in the DFT code (72 atoms): 13 s on one H200.", "HSE06+D3(BJ) single points, with the search for lower states, in the DFT code (73 atoms): 57 s on one H100."]}